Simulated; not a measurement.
{"step": "Mo((CH3)3CN)2(N(CH3)2)2* → Mo(CH3C(CH2)(CH3)N)((CH3)3CN)(N(CH3)2)2* + H*", "face": "tetragonal MoSi₂(112)", "about": "Part of a network of reactions for the thermal atomic layer deposition of MoSi2 on itself. The slab was cut from the crystal at rev-vdW-DF2's lattice (a = 3.215, c = 7.867 Å), and is 8.3 Å thick, with its lowest 57% of atoms held and Si outermost. In rev-vdW-DF2 it had the lowest surface energy of 19 endings of 9 low-index faces that aren't polar, each in its smallest cell, at chemical potentials midway between those of the film's equilibria with its two neighbouring solids. In rev-vdW-DF2's tests of this slab with Cl, CO and an adatom, a finer k-mesh than the energies' moved an energy of adsorption by up to 0.02 eV (1.8%), a wider cell (where the site was the same) by 0.03 eV (2.3%), and more held layers by 0.09 eV (7.4%), where the percentages are of those energies' mean size. Its outer atoms shift off their symmetric places, in patterns that lie within 0.02 eV a cell of one another. The film is taken to be this form of the crystal, though it may grow in another, or be amorphous.", "method": "Plane-wave PAW DFT in our DFT code. rev-vdW-DF2 made the structures and vibrations, from starts that learned potentials proposed, and r²SCAN+rVV10, optB88-vdW and RPBE are single points on those structures. optB88-vdW is close kin to rev-vdW-DF2, so their agreement shows little, and RPBE has no dispersion, so it binds large fragments too weakly. A star marks what is adsorbed. Each fragment is alone in its cell on a clean face, where a film that grows is crowded and rough. Energies are electronic, with no zero-point energy unless they say so. The slab is Mo32Si80, with its lowest 64 atoms held, in a cell of 1.65 nm² by 27.5 Å, with a dipole correction. Its k-mesh is 2×2 shifted for structures and 2×2 shifted for energies, which are extrapolated from a Gaussian smearing of 0.2 eV. Each energy had a search for lower electronic states. rev-vdW-DF2's also tested for a magnet, and the other methods have spin only where it found one. Wavenumbers are with the slab held still, so by the reduced mass the stretch of a bond to one of its atoms is too low, by up to about half where that atom is much the lighter. Reactants and products are each at their lowest found, and apart, from runs that aren't among those timed here. For a metal complex that any cycle doses, a whole silane, H2, O2, O3 and N2O, that is only among the forms in which it lands from the gas. Free molecules and solids were relaxed in rev-vdW-DF2 too, in cells and meshes of their own, and each method has one cutoff for them and the slab. Atoms count as bonded within 1.22 times the sum of their covalent radii plus 0.1 Å, and hollows of different stacking aren't told apart.", "search": "The learned potential PET-MAD began 18 scans and 40 guesses with the bonds half made, and refined the lowest, which it also tried at 24 other places. Another learned potential climbed from 32 copies of the lowest tops. DFT tried 3 of the lowest paths, and a lower one may exist. Moves between sites and conformers are taken to be faster than the step. One calculator jumped between all these structures, which is the likely cause of any warning on its trajectory's energy.", "known_errors": ["Against 15 barriers of small molecules on Ru, Rh, Ir and NiAl, derived from measurements (three are those of functionals that match molecular beams, one of them RPBE), the mean absolute error was 0.41 eV (46% of the mean size) in rev-vdW-DF2, 0.50 (55%) in r²SCAN+rVV10, 0.35 (39%) in optB88-vdW and 0.16 (18%) in RPBE. On average rev-vdW-DF2 put the 7 from the gas 0.56 eV (77%) too low, the 5 splittings on the surface 0.29 eV (31%) too low and the 3 recombinations 0.28 eV (22%) too high. In rev-vdW-DF2, 29 differences between them of over 0.2 eV (0.87 on average) were 58% off, and 86% had the right sign. So rev-vdW-DF2 missed our pass mark (0.2 eV and 25%, with differences under 50% off and 85% right in sign). RPBE met it. Trends between faces are barely tested. No measured case had a halogen, a precursor or a large ligand, or was on Mo or a silicide.", "In all 26 whole reactions that were checked against tabulated enthalpies (of metal halides, carbonyls and RuO₄), all four methods put the way from the gaseous precursor to the film too far uphill, by a mean 1.6 to 1.9 eV a molecule (47% to 57% of the mean size). Their spread doesn't show this error, and how it's shared among the steps is unknown.", "A random 162 steps were searched again on PET-MAD alone, about three times as hard and from another seed. In rev-vdW-DF2 its top was over 0.1 eV lower (about 14% of a typical barrier) in 24, and that much higher in 11. Only 10 of the lower ones were converged saddles that lead to the products, and those were at most 0.5 eV lower.", "As a test of the program alone, VASP made r²SCAN+rVV10 single points on the same structures for 1099 steps of smaller fragments without spin. Its barriers differed from our DFT code's by a mean 0.004 eV (0.6% of their mean size), and by at most 0.03."], "outcome": "The top is a saddle that was converged on DFT's forces, with a negative curvature along its mode. DFT relaxations from its two sides gave the structures before and after it. Those could stop at 0.05 eV/Å, so either may be a shelf and no true minimum.", "top_above_the_reactants_eV": {"rev-vdW-DF2": 1.89, "r²SCAN+rVV10": 1.89, "optB88-vdW": 2.03, "RPBE": 1.78, "range": "0.25 eV, 13% of their mean size (0.14 eV without RPBE)"}, "top_above_the_free_molecule_eV": {"rev-vdW-DF2": -1.19, "r²SCAN+rVV10": -1.58, "optB88-vdW": -1.22, "RPBE": 1.72, "range": "3.30 eV, 231% of their mean size (0.39 eV without RPBE)", "signs": "differ, but only by RPBE's"}, "reaction_energy_eV": {"rev-vdW-DF2": -0.58, "r²SCAN+rVV10": -0.69, "optB88-vdW": -0.6, "RPBE": -0.19, "range": "0.50 eV, 97% of their mean size (0.11 eV without RPBE)", "signs": "agree"}, "rates": {"about": "By transition-state theory, at kT/h over the highest in free energy of the top and the two sides, with no tunnelling, diffusion or count of equivalent paths. Where two fragments meet, a constant is per site, and is to be multiplied by both coverages. The adsorbate's atoms vibrate harmonically on a rigid slab, with imaginary modes and those under 50 cm⁻¹ raised to that, which understates the entropy of what is loosely bound.", "°C": [200, 300, 400], "forward": {"rev-vdW-DF2_zero_point_change_to_the_top_eV": -0.16, "rev-vdW-DF2_prefactor_over_the_top_at_300_°C_per_s": "2.4e+12", "log10_rate_constant_per_s": {"rev-vdW-DF2": [-6.2, -2.9, -0.6], "r²SCAN+rVV10": [-6.1, -2.9, -0.6], "optB88-vdW": [-7.6, -4.1, -1.6], "RPBE": [-5.0, -1.9, 0.2], "range": [2.6, 2.2, 1.8], "range_without_RPBE": [1.5, 1.2, 1.0]}}, "backward": {"rev-vdW-DF2_zero_point_change_to_the_top_eV": -0.05, "rev-vdW-DF2_prefactor_over_the_top_at_300_°C_per_s": "5.6e+13", "log10_rate_constant_per_s": {"rev-vdW-DF2": [-12.1, -7.6, -4.3], "r²SCAN+rVV10": [-13.2, -8.4, -5.1], "optB88-vdW": [-13.8, -8.9, -5.5], "RPBE": [-6.8, -3.1, -0.6], "range": [7.0, 5.8, 4.9], "range_without_RPBE": [1.7, 1.3, 1.2]}}, "from_the_gas": {"about": "Of an ideal gas that is trapped at every collision, and then either leaves or takes this step, on 15 sites a nm².", "collisions_per_site_and_s_at_10_Pa": [4500.0, 4100.0, 3700.0], "log10_chance_per_collision": {"rev-vdW-DF2": [0.0, -0.2, -1.3], "r²SCAN+rVV10": [0.0, 0.0, 0.0], "optB88-vdW": [0.0, -0.1, -1.1], "RPBE": [-28.6, -25.4, -23.1], "range": [28.6, 25.4, 23.1], "range_without_RPBE": [0.0, 0.2, 1.3]}}}, "in_rev-vdW-DF2": {"apart": {"Mo((CH3)3CN)2(N(CH3)2)2*": "Mo to 1 Mo and 2 Si; N to 1 Si (×2)", "Mo(CH3C(CH2)(CH3)N)((CH3)3CN)(N(CH3)2)2*": "Mo to 1 Mo and 3 Si; C to 1 Si; N to 1 Si (×3)", "H*": "H to 1 Si"}, "along_the_path": {"before": {"eV_against_the_top_on_the_structures_mesh": -1.7, "parting_C16–H17_Å": 1.1, "bonded": "Mo to 1 Mo and 2 Si; N to 1 Si (×2)"}, "top": {"eV_against_the_top_on_the_structures_mesh": 0.0, "parting_C16–H17_Å": 1.52, "bonded": "Mo to 1 Mo and 2 Si; C to 1 Si; H to 1 Si; N to 1 Si (×2)"}, "after": {"eV_against_the_top_on_the_structures_mesh": -1.54, "parting_C16–H17_Å": 3.35, "bonded": "Mo to 1 Mo and 2 Si; C to 1 Si; H to 1 Mo and 1 Si; N to 1 Si (×2)"}}, "at_the_top": {"bonds_to_the_slab_Å": {"Mo1–Si(s)": [3.14, 3.18], "Mo1–Mo(s)": [3.29], "C16–Si(s)": [2.23], "H17–Si(s)": [1.72], "N34–Si(s)": [1.88], "N43–Si(s)": [1.88]}, "own_bonds_Å": {"C2–C6": 1.54, "C6–C7": 1.54, "C6–C11": 1.54, "Mo1–N15": 1.77, "C6–N15": 1.45, "C16–C20": 1.56, "C20–C21": 1.54, "C20–C25": 1.54, "Mo1–N29": 1.76, "C20–N29": 1.46, "Mo1–N34": 2.25, "C30–N34": 1.48, "N34–C35": 1.48, "Mo1–N43": 2.23, "C39–N43": 1.49, "N43–C44": 1.49}, "bader_charge_e": -1.0, "bader_charges_e": {"Mo1": 1.87, "C2": 0.03, "C6": 0.39, "C7": 0.03, "C11": 0.03, "N15": -1.01, "C16": -0.33, "C20": 0.38, "C21": 0.03, "C25": 0.01, "N29": -0.99, "C30": 0.29, "N34": -1.33, "C35": 0.28, "C39": 0.28, "N43": -1.33, "C44": 0.29}, "work_function_eV": {"clean": 4.59, "with_it": 3.0}, "d_band_centre_of_the_bonded_atoms_when_clean_eV": -0.28, "largest_move_of_a_slab_atom_Å": 0.53, "wavenumbers_cm-1": "1358i 45 55 60 77 81 91 93 101 114 120 122 163 186 193 196 197 216 223 231 238 246 256 258 265 275 281 286 288 297 301 306 315 332 342 362 366 376 424 448 457 465 495 519 530 538 556 575 579 613 760 783 831 877 880 890 892 905 910 926 981 997 1003 1004 1007 1038 1056 1067 1068 1071 1094 1096 1114 1135 1136 1148 1155 1178 1180 1194 1195 1198 1200 1330 1337 1341 1350 1362 1371 1375 1375 1398 1400 1411 1414 1417 1421 1423 1424 1425 1426 1429 1432 1434 1436 1439 1442 1444 1447 1449 1454 1463 2904 2905 2908 2908 2916 2935 2944 2945 2948 2957 2980 2982 2986 2986 2992 3009 3012 3014 3017 3018 3024 3027 3028 3030 3031 3035 3035 3039 3046", "structure_Å": "Mo1 0.00 0.00 2.15; C2 2.13 -1.79 5.10; H3 1.88 -2.72 4.57; H4 3.00 -1.34 4.59; H5 2.43 -2.04 6.13; C6 0.93 -0.82 5.11; C7 1.30 0.47 5.87; H8 2.19 0.95 5.43; H9 1.53 0.23 6.92; H10 0.47 1.18 5.85; C11 -0.25 -1.48 5.85; H12 -1.13 -0.82 5.85; H13 -0.54 -2.43 5.38; H14 0.03 -1.69 6.89; N15 0.55 -0.48 3.76; C16 -3.81 1.57 2.21; H17 -3.37 2.29 0.95; H18 -4.26 0.59 2.46; H19 -4.54 2.35 2.49; C20 -2.49 1.72 3.01; C21 -2.67 1.09 4.40; H22 -3.49 1.60 4.93; H23 -1.75 1.20 4.99; H24 -2.92 0.02 4.33; C25 -2.12 3.20 3.21; H26 -1.96 3.70 2.24; H27 -2.95 3.71 3.73; H28 -1.21 3.30 3.82; N29 -1.40 1.06 2.29; C30 1.56 2.70 2.67; H31 0.68 3.22 2.27; H32 2.45 3.34 2.52; H33 1.42 2.51 3.74; N34 1.74 1.41 1.95; C35 2.97 0.76 2.46; H36 3.85 1.39 2.23; H37 3.11 -0.23 1.99; H38 2.90 0.63 3.55; C39 -0.23 -3.12 2.46; H40 0.83 -3.05 2.21; H41 -0.35 -3.12 3.55; H42 -0.62 -4.08 2.05; N43 -0.99 -1.98 1.88; C44 -2.37 -2.03 2.41; H45 -2.99 -1.27 1.91; H46 -2.81 -3.02 2.20; H47 -2.36 -1.86 3.50; Mo(s) 0.47 -0.25 -1.09; Si(s) -0.97 -2.13 0.00; Si(s) 1.78 1.54 0.07; Si(s) -4.08 1.00 0.07"}}, "notes": ["Whatever has over nine atoms other than H is in a wider cell than the rest. Each energy is taken against its own cell's clean slab."], "run_times": ["a search for a fragment's poses with the learned potential PET-MAD (159 atoms): 3,012 s on 16 vCPUs (AMD EPYC).", "a search for a step's saddles with the learned potential PET-MAD (159 atoms): 2,157 s on 16 vCPUs (Intel Xeon).", "rev-vdW-DF2 search for a saddle and its ends in our DFT code, with the learned potential PET-MAD choosing the steps, 2 runs (159 atoms): 1,109 to 1,705 s each on 16 vCPUs (AMD EPYC, Intel Xeon).", "rev-vdW-DF2 relaxation of a slab in our DFT code (112 atoms): 64 s on 16 vCPUs (AMD EPYC).", "rev-vdW-DF2 single point on a slab in our DFT code, with a search for lower electronic states, 3 runs (112 to 159 atoms): 41 to 309 s each on 16 vCPUs (AMD EPYC, Intel Xeon).", "r²SCAN+rVV10 single point on a slab in our DFT code, with a search for lower electronic states, 2 runs (112 to 159 atoms): 120 to 167 s each on 16 vCPUs (AMD EPYC).", "optB88-vdW single point on a slab in our DFT code, with a search for lower electronic states, 2 runs (112 to 159 atoms): 40 to 45 s each on 16 vCPUs (AMD EPYC).", "RPBE single point on a slab in our DFT code, with a search for lower electronic states, 2 runs (112 to 159 atoms): 36 to 39 s each on 16 vCPUs (AMD EPYC).", "searches for saddles and their ends with a learned potential, and not DFT (159 atoms): 11 s on one shared H100.", "rev-vdW-DF2 force constants of an adsorbate by finite differences in our DFT code, 8 runs (159 atoms): 797 to 1,115 s each on 16 vCPUs (AMD EPYC)."]}